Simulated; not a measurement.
{"formula": "MoCl4", "space_group": "P-31m", "property": "orbital make-up of the electronic states", "method": {"name": "r²SCAN+U+rVV10 (U = 2.7 eV on Mo), with Löwdin's projections of the states", "program": "our DFT code", "known_error": "In our tests on eleven compounds of Cr to Ni, VASP's U, which acts on other orbitals than our DFT code's, gave the d states 1 to 9 points more of the valence edge, in one made the lowest empty state another band's, and moved the d states' centre up by up to 0.4 eV and the anion's p down by up to 0.6 in the five where those were compared, while another choice of orbitals often changes a share by 10 to 60% of itself."}, "notes": ["Our DFT code projects the states on free atoms' orbitals, made orthogonal by Löwdin's method, and our own script averages over energy, so counts and shares are approximate.", "A shell's centre is the mean energy of the middle 80% of its filled states, over all its element's atoms, and its marks are the means around their 10% and 90% points. Its count includes its share of the bonds, so a formally empty shell has one too.", "Energies are from the valence-band top, and states are counted down to −17 eV. A shell may have gaps between its marks, so its centre is a mean and needn't be a level. Weight in a distant band can pull a mark far out, and the centre too.", "The U lowers the filled states of the shell that it acts on and raises the empty ones, so these figures depend on its size.", "The shares of the highest filled and the lowest empty state are means over any states that are degenerate with them. Those within 0.3 eV can differ, since a flatter band nearby can outweigh that state.", "The rest of the states lies in shells that aren't named, such as most elements' outer s, or in no orbital, as between the atoms. Most metals' empty p shells aren't projected on, so their neighbours' counts and shares take in part of that weight.", "The remaining notes are on the crystal's structure and ground state.", "r²SCAN+U+rVV10 can choose the wrong magnetic order, or give one to a crystal that really has none."], "caution": "The crystal's structure or ground state is in some doubt; see the notes after the results.", "values": {"filled_shells": {"Mo 4d": {"electrons_per_atom": 4.4, "centre_eV": null, "lower_mark_eV": null, "upper_mark_eV": -0.6}, "Cl 3p": {"electrons_per_atom": 5.3, "centre_eV": -2.61, "lower_mark_eV": -4.5, "upper_mark_eV": -1.0}}, "shares_within_0.3_eV_of_the_valence_band_top_percent": {"Cl 3p": 70, "Mo 4d": 29, "the rest": 1}, "shares_within_0.3_eV_of_the_conduction_band_bottom_percent": {"Mo 4d": 61, "Cl 3p": 37, "the rest": 2}, "shares_of_the_highest_filled_state_percent": {"Cl 3p": 68, "Mo 4d": 31, "the rest": 1}, "shares_of_the_lowest_empty_state_percent": {"Mo 4d": 63, "Cl 3p": 35, "the rest": 2}}, "structure": {"cell": {"a": 12.193, "c": 5.861}, "sites": [["Mo", "6i", 0.1751, 0.8249, 0], ["Cl", "6k", 0.1709, 0, 0.2176], ["Cl", "6k", 0.3342, 0, 0.7641], ["Cl", "12l", 0.1672, 0.4888, 0.2469]], "relaxed_in": "r²SCAN+U+rVV10 (U = 2.7 eV on Mo)", "starting_structure": "a calculated one from the Materials Project"}, "ground_state": {"method": "r²SCAN+U+rVV10", "program": "our DFT code", "energy_above_hull_meV_per_atom": 5, "magnetic_order": "antiferromagnetic"}, "notes_on_the_results": {"notes": ["Part of Mo 4d lies far down, among the s bands, which pull its lower mark down to −8.2 eV, and can pull its centre too, which comes out at −3.52 eV, so neither is given as a value.", "The remaining notes are on the crystal's structure and ground state.", "The electrons with a U may settle in several states, and this is the lowest that a search found in this cell.", "A U works against bonds between atoms of Mo or W, and favours moments in their place. In this crystal, atoms of Mo or W have moments, and their polyhedra share edges or faces. Not all such neighbours really bond. But if these do, their moments, their couplings and the gap may be false, and a form with shorter bonds may be more stable.", "The gap in r²SCAN+U+rVV10 may be too narrow, but a U on Mo or W can also open a gap in a crystal that is really a metal."]}, "run_times": {"this_property": ["Our DFT code, r²SCAN+U+rVV10 single point with density of states (60 atoms, 45 k-points, 150-point k-mesh for the density of states, spin-polarised): 28 min on 16 vCPUs (Intel Xeon)."]}}